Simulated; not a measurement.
{"molecule": "W(SiMe3)F5", "what": "The cross section and rate for the ionisation of pentafluoro(trimethylsilyl)tungsten by electrons, with its polarisability, in the gas", "formula": "C3H9F5SiW", "ligands": {"SiMe3": "trimethylsilyl"}, "about": "Each species is calculated as one molecule in vacuum, in its lowest form found. Molecules are chosen to fill series, and some have never been made.", "series": ["The ions of WF5X, in the gas"], "method": {"structure": "The lowest form found of the neutral, a singlet, from starts that the learned potential OrbMol-v2 proposed. It was relaxed in ωB97X-D3(BJ), in PySCF.", "cross_section": "The binary-encounter-Bethe (BEB) model of Kim and Rudd (Phys. Rev. A 50, 3954), a formula with no fitted constant, on the binding and kinetic energies of Hartree–Fock orbitals from PySCF 2.15.1. Those are in def2-TZVP. The level with the largest share (98%) of the orbital that ωB97X-D3(BJ)'s ion lacks is moved to ωB97M-V's vertical ionisation energy, as is any that lies above that, and the others keep Hartree–Fock's energies, which are often too deep. The rates depend strongly on those levels, so they're rougher than the peak. It's the total over all the ions that a collision gives, but leaves out excitation followed by autoionisation. Orbitals of like energies are listed together. Atoms beyond Ne have that basis uncontracted, and SBKJC core potentials, after Huo and Kim (Chem. Phys. Lett. 319, 576). Ionisation from those cores is left out.", "on_G₀W₀'s_levels": "The same sum, on ωB97X-D3(BJ)'s orbitals in that basis, with their binding energies from PySCF's G₀W₀ (density-fitted, by analytic continuation), and with no level moved. Each estimates a band of the photoelectron spectrum, without spin–orbit coupling, though beyond about 20 eV a real band often breaks up into satellites. Levels that DFT puts deeper than 40 eV only keep DFT's energies, and are marked so. A level's make-up is Löwdin's, in the free atoms' orbitals.", "dipole_and_polarisability": "ωB97M-V without its VV10 term, in PySCF, with all electrons in x2c-TZVPPall and diffuse functions. The polarisability is the electronic part alone, from the dipole in small static fields."}, "checks_against_measurements": ["On 1 measured peak cross section of a transition metal's compound, BEB on Hartree–Fock's levels is off by 0.30 Å² (2.0%), but that is too few to judge. BEB on G₀W₀'s levels is off by 9.7%.", "The rates, and the cross sections away from the peak, aren't checked.", "On 23 measured first photoelectron bands of transition metals' compounds (mostly closed shells), G₀W₀ is off by a mean of 0.25 eV (2.6%) and at most 0.7 eV, which passes the limit of 5% that was set beforehand. Their deeper levels aren't checked.", "On 16 measured polarisabilities (of hydrides, halides, three metallocenes and OsO4), ωB97M-V is off by a mean of 0.31 Å³ (3.6%), which passes the limit of 6% that was set beforehand, as do its trends. It had no case like this one, so this counts as unchecked."], "vertical_ionisation_energy_eV": {"ωB97M-V": 9.77, "PBE0-D3(BJ)": 9.58, "r²SCAN-D4": 9.33, "B2GP-PLYP-D3(BJ)": 9.72}, "Hartree–Fock_orbitals_[binding_eV,kinetic_eV,electrons]": [[11.3, 45.2, 2, "moved to the ionisation energy"], [12.7, 28.6, 4], [15.2, 27.6, 4], [15.4, 28.0, 2], [15.9, 29.2, 6], [17.0, 87.5, 4], [17.1, 76.9, 2], [17.4, 49.9, 2], [17.8, 85.0, 6], [18.5, 79.1, 6], [19.4, 55.5, 2], [19.6, 73.5, 4], [20.5, 73.9, 4], [21.0, 76.5, 2], [25.9, 33.1, 4], [27.1, 28.1, 2], [42.4, 107.6, 6], [43.5, 103.8, 4], [59.4, 50.6, 6], [99.7, 37.1, 2], [305.5, 435.9, 6], [715.8, 1013.4, 10]], "BEB_cross_section_Å²": {"10 eV": 0.0252, "12 eV": 0.256, "15 eV": 0.947, "20 eV": 3.8, "30 eV": 10.0, "50 eV": 16.1, "70 eV": 18.1, "100 eV": 18.7, "200 eV": 16.1, "500 eV": 10.1, "1000 eV": 6.31}, "its_peak": {"eV": 94, "Å²": 18.7}, "BEB_rate_coefficient_for_Maxwellian_electrons_m³_per_s": {"kT = 2 eV": {"value": 1.8e-16, "with_the_methods'_highest_and_lowest_ionisation_energies": [1.8e-16, 2.2e-16]}, "kT = 3 eV": {"value": 1.8e-15, "with_the_methods'_highest_and_lowest_ionisation_energies": [1.8e-15, 1.9e-15]}, "kT = 5 eV": {"value": 1.5e-14, "with_the_methods'_highest_and_lowest_ionisation_energies": [1.5e-14, 1.5e-14]}, "kT = 10 eV": {"value": 9.6e-14, "with_the_methods'_highest_and_lowest_ionisation_energies": [9.6e-14, 9.8e-14]}}, "on_G₀W₀'s_levels": {"G₀W₀_levels_[binding_eV,kinetic_eV,electrons,make-up]": [[9.8, 46.9, 2, "34% W 5d"], [11.7, 29.7, 4, "68% C 2p"], [14.1, 35.1, 4, "52% C 2p, 34% H 1s"], [14.1, 55.4, 2, "43% F 2p, 34% C 2p"], [14.3, 69.2, 2, "66% F 2p, 20% C 2p"], [14.3, 84.1, 2, "85% F 2p"], [14.4, 48.3, 2, "40% C 2p, 34% F 2p"], [14.7, 62.0, 2, "58% F 2p, 24% C 2p"], [14.9, 33.3, 2, "51% C 2p, 28% H 1s"], [14.9, 54.4, 2, "46% F 2p, 32% C 2p"], [15.2, 81.2, 6, "89% F 2p"], [15.5, 50.3, 2, "44% F 2p, 32% C 2p"], [15.8, 82.1, 2, "94% F 2p"], [15.9, 74.9, 4, "84% F 2p"], [16.8, 68.3, 2, "75% F 2p, 22% W 5d"], [16.9, 60.9, 2, "59% F 2p"], [17.0, 49.9, 2, "45% F 2p"], [17.7, 73.0, 4, "77% F 2p"], [18.0, 77.1, 2, "75% F 2p"], [22.6, 34.0, 4, "52% C 2s, 36% H 1s"], [23.5, 28.1, 2, "48% C 2s, 31% H 1s"], [36.0, 109.1, 6, "94% F 2s"], [36.9, 104.6, 4, "84% F 2s"], [53.2, 50.2, 6, "96% W 5p", "DFT's"], [89.0, 37.4, 2, "97% W 5s", "DFT's"], [279.5, 435.5, 6, "99% C 1s", "DFT's"], [674.2, 1012.9, 10, "100% F 1s", "DFT's"]], "BEB_cross_section_Å²": {"10 eV": 0.0181, "12 eV": 0.303, "15 eV": 1.41, "20 eV": 5.76, "30 eV": 13.0, "50 eV": 19.6, "70 eV": 21.8, "100 eV": 22.1, "200 eV": 18.8, "500 eV": 11.7, "1000 eV": 7.27}, "its_peak": {"eV": 90, "Å²": 22.2}, "BEB_rate_coefficient_for_Maxwellian_electrons_m³_per_s": {"kT = 2 eV": 2.5e-16, "kT = 3 eV": 2.5e-15, "kT = 5 eV": 2e-14, "kT = 10 eV": 1.3e-13}, "agreement": "Its first level, at 9.82 eV, is 1% above ωB97M-V's vertical ionisation energy without its spin–orbit shift. Its peak is 19% above that on Hartree–Fock's levels, and its rate at kT = 3 eV is 44% above theirs."}, "in_ωB97M-V": {"dipole_moment_D": 3.24, "mean_polarisability_Å³": 16.6}, "atoms_in_ωB97X-D3(BJ)_Å": "W 0.000 0.000 0.000; C -2.491 -1.657 -1.944; Si -1.511 -2.048 -0.408; C -2.592 -2.180 1.104; C -0.379 -3.505 -0.622; H -1.824 -1.493 -2.803; H -3.109 -0.758 -1.808; H -3.160 -2.502 -2.180; H -1.985 -2.317 2.011; H -3.212 -1.279 1.234; H -3.266 -3.047 1.002; H -0.981 -4.410 -0.811; H 0.297 -3.358 -1.476; H 0.223 -3.675 0.282; F -1.001 1.174 -1.022; F 0.515 -0.651 -1.685; F 0.437 -1.217 1.363; F 1.831 0.329 0.109; F -1.015 0.776 1.340", "run_times": ["ωB97X-D3(BJ) relaxations of a neutral species, with its vibrations, and its single points in four functionals and with spin–orbit coupling, and its ions at that structure, its Hartree–Fock orbitals and its dipole in small fields, in PySCF (19 atoms): 1,578 s on 16 vCPUs (AMD EPYC).", "ωB97X-D3(BJ) single points of a neutral and its cation, with the neutral's Hartree–Fock orbitals and G0W0 levels, in PySCF (19 atoms): 226 s on 16 vCPUs (Intel Xeon)."]}